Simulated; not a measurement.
{"formula": "Ba5In2Sn", "space_group": "I4/mcm", "property": "Mössbauer parameters", "of": {"nucleus": "119Sn"}, "method": {"name": "r²SCAN", "program": "dft", "known_error": "In our tests its isomer shifts missed 27 measured ones by 0.12 mm/s on average, and its splittings were typically a quarter off, and too large for tin(II)."}, "notes": ["The parameters are for atoms at rest. Velocities are for the γ ray of 23.87 keV. The splitting has the sign of eQVzz, for the excited level's tabulated quadrupole moment Q of −132 mb (Stone, IAEA, INDC(NDS)-0833, 2021).", "The hyperfine field rests on the calculated magnetic order, leaves out its orbital and dipolar parts, and isn't given as a value. At Sb in Pd₂MnSb it was 15% too large (Phys. Rev. C 13, OSTI 7362589).", "The isomer shift is against CaSnO₃ or SnO₂, from the density at the nucleus by a straight line that is fitted to the measured shifts of 27 sites. How well it ranks similar crystals hasn't been tested.", "Spin–orbit coupling is left out, which can move the gradients at and beside In and Sn. In our tests it moved some heavy elements' by next to nothing, and Bi's in Bi₂Se₃ by over half.", "The gradients are those of the magnetic state, whose order, uneven filling of the orbitals or slight distortion can give a site a gradient or an asymmetry that the structure's symmetry forbids."], "caution": "The crystal's structure or ground state is in some doubt; see the notes after the results.", "values": {"sites": {"Sn": {"isomer_shift_mm_per_s": 1.93, "quadrupole_splitting_mm_per_s": -0.19, "Vzz_1e21_V_per_m2": 2.29, "asymmetry": 0, "Vzz_axis": "along c", "contact_hyperfine_field_T": null}}}, "structure": {"cell": {"a": 9.097, "c": 17.266}, "sites": [["Ba", "4c", 0, 0, 0], ["Ba", "16l", 0.1821, 0.6821, 0.1459], ["In", "8h", 0.3902, 0.8902, 0], ["Sn", "4a", 0, 0, 0.25]], "relaxed_in": "r²SCAN", "starting_structure": "a calculated one from the Alexandria database"}, "ground_state": {"method": "r²SCAN", "program": "dft", "energy_above_hull_meV_per_atom": 29, "magnetic_order": "ferromagnetic", "kind_of_order_is_decided_in_this_method": false}, "notes_on_the_results": {"notes": ["At Sn the calculation gives a contact hyperfine field of +4.6 T, counted as positive along the crystal's net spin moment.", "By Löwdin's projections, Sn's valence shell holds 1.45 s and 3.29 p electrons, of which the p orbital along the axis of Vzz holds 1.09 electrons, and the two across it 1.10 each on average. These counts move charge from anions to cations, so they compare only between sites with like neighbours, and to about 0.03 electron. In our tests an imbalance of under 0.2 electron followed the gradient poorly. In a few test crystals an s electron was worth about +3.6 mm/s of shift, and a p electron −0.4.", "The remaining notes are on the crystal's structure and ground state.", "The magnetic order is undecided, since the lowest states are too close to rank with confidence. DFT often gives a metal weak moments that the real one lacks, so this one's may not be real."]}, "run_times": {"this_property": ["r²SCAN single point with electric field gradients, 2 runs (16 atoms, spin-polarised): 54 s (147 k-points) and 64 s (245 k-points) on 16 vCPUs (AMD EPYC).", "r²SCAN single point (16 atoms, 147 k-points, spin-polarised): 72 s on 16 vCPUs (AMD EPYC).", "Together these used 51 vCPU-minutes."]}}